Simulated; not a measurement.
{"formula": "Cs2AgMnSe4", "space_group": "Fddd", "property": "plasma frequency and Fermi velocity", "method": {"name": "r²SCAN+rVV10", "program": "The DFT code and BoltzTraP2 26.3.1", "known_error": "In our tests on 28 metals, its plasma frequencies missed the measured ones by 13% in the median and were mostly too high, most of all in the magnets Fe and FeSn, at 1.7 and 2.6 times the measured."}, "notes": ["BoltzTraP2 interpolated the bands from 597 irreducible k-points. The sums over the Fermi surface are at 300 K, without spin–orbit coupling. The plasma frequency is Drude's, unscreened. All electrons are taken to have one mean free path λ, which isn't calculated. Correlations that make electrons heavier are left out.", "These are the figures of the magnetic order that is given, and can change much with that order.", "The remaining notes are on the crystal's structure and ground state.", "r²SCAN+rVV10 can give a metal moments that are too large, or that the real one lacks, and can choose the wrong order."], "caution": "Some of these results are doubtful; see the notes after them.", "values": {"plasma_frequency_eV": 0.47, "rms_fermi_velocity_1e5_m_per_s": 1.79, "resistivity_times_mean_free_path_1e-16_ohm_m2": 427, "lowest_plasma_frequency_eV": 0.31, "highest_plasma_frequency_eV": 0.62, "resistivity_times_mean_free_path_along_best_axis_1e-16_ohm_m2": 264, "resistivity_times_mean_free_path_along_worst_axis_1e-16_ohm_m2": 862, "spin_polarisation_of_current_percent": 99}, "structure": {"origin_choice": 2, "cell": {"a": 6.081, "b": 13.935, "c": 24.163}, "sites": [["Cs", "16g", 0.125, 0.125, 0.3044], ["Ag", "8a", 0.125, 0.125, 0.125], ["Mn", "8b", 0.125, 0.125, 0.625], ["Se", "32h", 0.0841, 0.2803, 0.8184]], "relaxed_in": "r²SCAN+rVV10", "starting_structure": "a calculated one from the Alexandria database"}, "ground_state": {"method": "r²SCAN+rVV10", "program": "dft", "energy_above_hull_meV_per_atom": 103, "magnetic_order": "ferromagnetic"}, "notes_on_the_results": {"notes": ["The plasma frequency is 0.62 eV along c, 0.43 along a and 0.31 along b, with a root mean square of 0.47.", "The resistivity times λ is 264 × 10⁻¹⁶ Ω m² along c, 479 along a and 862 along b, with a harmonic mean of 427.", "The mean plasma frequency is 0.47 eV for the majority spin and 0.04 eV for the minority spin, which add in squares. In these sums the two spins have 0.08 and 0.00 states per eV and atom. With one relaxation time, the current's spin polarisation is 99%, in favour of the majority spin.", "In this method it has few carriers, whose number rests on a slight overlap of the bands, so these figures are only rough.", "The remaining notes are on the crystal's structure and ground state.", "The gap depends on the magnetic order: on the k-points of the final runs in r²SCAN+rVV10, an order with opposed spins at +6.1 meV per Mn has a gap of about 0.3 eV, where the given order has none.", "The ground state's bands, in r²SCAN+rVV10, touch or overlap only slightly, and that functional can close a real gap."]}, "run_times": {"this_property": ["r²SCAN+rVV10 single point with band energies, 8 runs (16 atoms, 240 k-points, spin-polarised): from 69 s (bands at 42 k-points) to 4.7 min (bands at 320 k-points) on 16 vCPUs (Intel Xeon), summing to 20 min.", "BoltzTraP2, band interpolation and Boltzmann transport, 4 runs (16 atoms, 12 bands): from 2 s (112 irreducible k-points) to 3 s (597 irreducible k-points) on 4 vCPUs (AMD EPYC), summing to 10 s.", "Together these used 5.4 vCPU-hours."]}}